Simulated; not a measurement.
{"formula": "ScZr4In5", "space_group": "P4/mmm", "property": "plasma frequency and Fermi velocity", "method": {"name": "r²SCAN", "program": "The DFT code and BoltzTraP2 26.3.1", "known_error": "In our tests on 28 metals, its plasma frequencies missed the measured ones by 13% in the median and were mostly too high, most of all in the magnets Fe and FeSn, at 1.7 and 2.6 times the measured."}, "notes": ["BoltzTraP2 interpolated the bands from 264 irreducible k-points. The sums over the Fermi surface are at 300 K, without spin–orbit coupling. The plasma frequency is Drude's, unscreened. All electrons are taken to have one mean free path λ, which isn't calculated. Correlations that make electrons heavier are left out.", "These are the figures of the magnetic order that is given, and can change much with that order.", "The remaining notes are on the crystal's structure and ground state.", "r²SCAN can give a metal moments that are too large, or that the real one lacks, and can choose the wrong order."], "caution": "The crystal's structure or ground state is in some doubt; see the notes after the results.", "structure": {"cell": {"a": 3.151, "c": 22.172}, "sites": [["Sc", "1a", 0, 0, 0], ["Zr", "2g", 0, 0, 0.2009], ["Zr", "2g", 0, 0, 0.3997], ["In", "1d", 0.5, 0.5, 0.5], ["In", "2h", 0.5, 0.5, 0.1001], ["In", "2h", 0.5, 0.5, 0.3003]], "relaxed_in": "r²SCAN", "starting_structure": "a calculated one from the Alexandria database"}, "values": {"plasma_frequency_eV": 4.45, "rms_fermi_velocity_1e5_m_per_s": 5.4, "resistivity_times_mean_free_path_1e-16_ohm_m2": 14.2, "lowest_plasma_frequency_eV": 3.01, "highest_plasma_frequency_eV": 5.02, "resistivity_times_mean_free_path_along_best_axis_1e-16_ohm_m2": 11.3, "resistivity_times_mean_free_path_along_worst_axis_1e-16_ohm_m2": 29.2, "spin_polarisation_of_current_percent": 1}, "ground_state": {"method": "r²SCAN", "program": "dft", "energy_above_hull_meV_per_atom": 0, "magnetic_order": "ferromagnetic", "kind_of_order_is_decided_in_this_method": false}, "notes_on_the_results": {"notes": ["The plasma frequency is 5.02 eV in the ab plane and 3.01 along c, with a root mean square of 4.45.", "The resistivity times λ is 11.3 × 10⁻¹⁶ Ω m² in the ab plane and 29.2 along c, with a harmonic mean of 14.2.", "The mean plasma frequency is 3.17 eV for the majority spin and 3.13 eV for the minority spin, which add in squares. In these sums the two spins have 0.30 and 0.27 states per eV and atom, with root-mean-square velocities of 5.27 and 5.55 × 10⁵ m/s. With one relaxation time, the current's spin polarisation is 1%, in favour of the majority spin.", "The remaining notes are on the crystal's structure and ground state.", "The magnetic order is undecided, since the lowest states are too close to rank with confidence."]}, "run_times": {"this_property": ["r²SCAN single point with band energies, 5 runs (10 atoms, 484 k-points, spin-polarised): from 17 s (bands at 108 k-points) to 38 s (bands at 320 k-points) on 16 vCPUs (AMD EPYC), summing to 2.3 min.", "BoltzTraP2, band interpolation and Boltzmann transport, 3 runs (10 atoms): from 9 s (17 bands, 63 irreducible k-points) to 11 s (19 bands, 108 irreducible k-points) on 4 vCPUs (AMD EPYC), summing to 29 s.", "Together these used 39 vCPU-minutes."]}}